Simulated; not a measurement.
{"layers_of": "Cp", "formula": "C5H5", "series": "Only the coverage changes.", "abbreviations": {"Cp": "cyclopentadienyl, C5H5"}, "face": "ZrSi₂(021)", "about": "Part of a network of reactions for the thermal atomic layer deposition of ZrSi2 on itself. The slab was cut from the crystal at rev-vdW-DF2's lattice (a = 3.698, b = 14.789, c = 3.674 Å), and is 8.9 Å thick, with its lowest 56% of atoms held and Si outermost. In rev-vdW-DF2 it had the lowest surface energy, by only 2.8%, of 36 endings of 9 low-index faces that aren't polar, each in its smallest cell, at chemical potentials midway between those of the film's equilibria with its two neighbouring solids. In rev-vdW-DF2's tests of this slab with Cl, CO and an adatom, a finer k-mesh than the energies' moved an energy of adsorption by up to 0.02 eV (1.3%), a wider cell (where the site was the same) by 0.03 eV (2.3%), and more held layers by 0.10 eV (7.1%), where the percentages are of those energies' mean size. By rev-vdW-DF2's static energies this ending would take up more Si even at the film's Si-poor limit, so a lone fragment here binds to a face that would probably be partly covered.", "method": "Plane-wave PAW DFT in our DFT code. rev-vdW-DF2 made the structures and vibrations, from starts that learned potentials proposed, and r²SCAN+rVV10, optB88-vdW and RPBE are single points on those structures. optB88-vdW is close kin to rev-vdW-DF2, so their agreement shows little. RPBE has no dispersion, so it binds large fragments too weakly, to the slab and to each other. A star marks what is adsorbed. Energies are electronic, with no zero-point energy unless they say so. PET-MAD ran with D3 dispersion. The slab is Zr30Si60, with its lowest 50 atoms held, in a cell of 1.53 nm² by 27.5 Å, with a dipole correction. Its k-mesh is 2×2 shifted for structures and 2×2 shifted for energies, which are extrapolated from a Gaussian smearing of 0.2 eV. Each energy had a search for lower electronic states. rev-vdW-DF2's also tested for a magnet, and the other methods have spin only where it found one. Each layer is the lowest that was found with every copy whole and touching the slab, and with no atom of the slab over about 1.8 Å from its site. It has to repeat with the cell, so an order that doesn't fit is missed. Copies may not come within bonding distance, of about 1.25 single bonds, except by metal, Si or B atoms, or as bare P. Nothing here tests a layer against breaking up, or against a compound of the film. The cell holds only a few copies, and some counts can't pack evenly in it. So where the binding jumps, and by how much, depends on the cell as well as on the ligand. ", "known_errors": ["Against 9 binding energies of H, O and small molecules on Ru, Rh and Ir, derived from measurements, the mean absolute error was 0.33 eV (29% of the mean size) in rev-vdW-DF2, 0.49 (43%) in r²SCAN+rVV10, 0.33 (29%) in optB88-vdW and 0.29 (25%) in RPBE. In rev-vdW-DF2, all of them were too strong. RPBE's error is mostly that of NH₃ and two alkanes, which it binds too weakly or not at all. In rev-vdW-DF2, 7 differences between them of over 0.2 eV (0.61 on average) were 25% off, and 100% had the right sign. So rev-vdW-DF2 missed our pass mark (0.2 eV and 25%, with differences under 50% off and 85% right in sign). Trends between faces are barely tested. No measured case had a halogen, a precursor or a large ligand, or was on Mo or a compound.", "Against the 7 densest layers seen in vacuum on Ru and Rh, the mean absolute error was 0.10 of a layer (17% of the mean size) in rev-vdW-DF2, 0.14 (23%) in r²SCAN+rVV10, 0.10 (17%) in optB88-vdW and 0.08 (14%) in RPBE. Ours end where one more molecule binds by under 30 kT, partly at assumed temperatures, and Cl's and Br's were 56% and 31% too dense in rev-vdW-DF2, though slow sticking may limit the measured ones. Against 2 measured falls of binding with coverage on Ru, the mean absolute error was 0.18 eV (41% of the mean size) in rev-vdW-DF2, 0.15 (34%) in r²SCAN+rVV10, 0.18 (40%) in optB88-vdW and 0.07 (16%) in RPBE. So rev-vdW-DF2 met our pass mark (20% in the layers, and 0.2 eV and 50% in the falls). No measured case was of a large ligand, or on Mo or a compound.", "For 42 random fragments and faces, a search twice as long from another seed differed by 0.010 eV a copy on average over 216 counts (4% of their mean change with coverage), and 0.24 at worst, where no atom of the slab had moved by over 0.8 Å. Where one had, it was 0.037 eV a copy on average over 69 counts (11% of their mean change with coverage), and 0.23 at worst.", "In 54 random cases with no spin in the narrower cells, VASP's r²SCAN+rVV10 gave the changes in a copy's mean energy with coverage within 0.011 eV of this program's on average (2.4% of their mean size), and 0.05 eV at worst."], "search": "At each count the learned potential PET-MAD began 64 to 112 relaxations, of ordered and random arrangements and of changes to the lowest. Another learned potential also ranked the lowest, with short anneals. DFT relaxed up to 5 of each count, and a lower one may exist.", "reaction": "5 CH4(g) → (Cp)* + 7.5 H2(g)", "how_to_read": "A further copy's energy is the mean for those added since the row before. Structures have z from the clean slab's highest atom, and leave out H. Distances between copies leave out H.", "clean_face_in_rev-vdW-DF2": {"sides_Å": [[12.39, 0.0], [-1.39, 12.32]], "repeats_of_its_smallest_cell": 5, "work_function_eV": 4.93, "highest_atoms_Å": "Si 3.55 12.30 -2.34; Si 2.19 2.45 -2.34; Si 6.31 9.84 -2.34; Si 9.07 7.37 -2.34; Si 11.82 4.91 -2.34; Si 9.48 2.29 -1.92; Si 6.72 4.75 -1.92; Si 10.84 12.14 -1.92; Si 1.21 9.68 -1.92; Si 3.97 7.21 -1.92; Zr 7.64 0.22 -1.28; Zr 4.88 2.69 -1.28; Zr 9.00 10.07 -1.28; Zr -0.64 7.61 -1.28; Zr 2.12 5.15 -1.28; Zr 3.89 9.91 -1.06; Zr 2.53 0.06 -1.06; Zr 6.65 7.45 -1.06; Zr 9.41 4.98 -1.06; Zr -0.23 2.52 -1.06; Si 7.63 2.99 -0.41; Si 4.87 5.46 -0.41; Si 10.39 0.53 -0.41; Si -0.64 10.38 -0.41; Si 2.12 7.92 -0.41; Si 5.10 0.16 0.00; Si 2.35 2.63 0.00; Si 6.47 10.02 0.00; Si 9.23 7.55 0.00; Si -0.41 5.09 0.00"}, "layers": [{"copies": 1, "per_nm²": 0.7, "each_further_copy_eV": {"rev-vdW-DF2": 5.03, "r²SCAN+rVV10": 5.7, "optB88-vdW": 4.98, "RPBE": 6.55, "range": "1.57 eV, 28% of their mean size (0.72 eV without RPBE)", "signs": "agree"}, "in_rev-vdW-DF2": {"copies_by_their_bonds": {"C to 1 Si; C to 1 Zr": 1}, "bonds_to_the_slab_Å": {"C–Si": "1.99", "C–Zr": "2.82"}, "mean_bader_charge_e": -0.63, "work_function_eV": 4.6, "largest_move_of_a_slab_atom_Å": 0.21, "structure_Å": "C 6.20 7.42 1.95; C 6.36 6.13 1.48; C 5.03 5.48 1.43; C 4.11 6.48 2.00; C 4.80 7.63 2.26"}}, {"copies": 2, "per_nm²": 1.3, "each_further_copy_eV": {"rev-vdW-DF2": 5.06, "r²SCAN+rVV10": 5.74, "optB88-vdW": 5.02, "RPBE": 6.61, "range": "1.59 eV, 28% of their mean size (0.72 eV without RPBE)", "signs": "agree"}, "mean_of_all_copies_eV": {"rev-vdW-DF2": 5.04, "r²SCAN+rVV10": 5.72, "optB88-vdW": 5.0, "RPBE": 6.58}, "in_rev-vdW-DF2": {"copies_by_their_bonds": {"C to 1 Si; C to 1 Zr": 2}, "bonds_to_the_slab_Å": {"C–Si": "1.99", "C–Zr": "2.82"}, "to_the_nearest_other_copy_Å": "6.06", "mean_bader_charge_e": -0.65, "work_function_eV": 4.33, "largest_move_of_a_slab_atom_Å": 0.21, "structure_Å": "C 6.21 7.41 1.94; C 6.36 6.12 1.47; C 5.03 5.47 1.43; C 4.12 6.48 2.00; C 4.82 7.63 2.26; C 11.16 13.03 2.26; C 10.10 12.21 2.00; C 9.00 13.00 1.43; C 9.49 14.40 1.47; C 10.79 14.39 1.94"}}, {"copies": 3, "per_nm²": 2.0, "each_further_copy_eV": {"rev-vdW-DF2": 5.35, "r²SCAN+rVV10": 6.06, "optB88-vdW": 5.28, "RPBE": 6.96, "range": "1.68 eV, 28% of their mean size (0.78 eV without RPBE)", "signs": "agree"}, "mean_of_all_copies_eV": {"rev-vdW-DF2": 5.15, "r²SCAN+rVV10": 5.83, "optB88-vdW": 5.09, "RPBE": 6.71}, "in_rev-vdW-DF2": {"copies_by_their_bonds": {"C to 1 Si; C to 1 Zr": 3}, "bonds_to_the_slab_Å": {"C–Si": "1.99 to 2.02", "C–Zr": "2.80 to 2.86"}, "to_the_nearest_other_copy_Å": "3.48 to 4.09", "mean_bader_charge_e": -0.64, "work_function_eV": 4.11, "largest_move_of_a_slab_atom_Å": 0.23, "structure_Å": "C 9.96 3.21 2.20; C 9.01 4.00 1.60; C 7.77 3.20 1.43; C 8.09 1.91 2.04; C 9.39 1.92 2.47; C 6.24 6.33 1.53; C 5.97 7.59 2.03; C 4.56 7.68 2.32; C 3.97 6.49 2.00; C 4.97 5.58 1.44; C 0.71 12.33 1.94; C 0.86 11.04 1.46; C -0.48 10.40 1.43; C -1.38 11.40 2.01; C -0.68 12.55 2.27"}}, {"copies": 4, "per_nm²": 2.6, "each_further_copy_eV": {"rev-vdW-DF2": 5.86, "r²SCAN+rVV10": 6.65, "optB88-vdW": 5.74, "RPBE": 7.24, "range": "1.50 eV, 24% of their mean size (0.91 eV without RPBE)", "signs": "agree"}, "mean_of_all_copies_eV": {"rev-vdW-DF2": 5.32, "r²SCAN+rVV10": 6.04, "optB88-vdW": 5.25, "RPBE": 6.84}, "in_rev-vdW-DF2": {"copies_by_their_bonds": {"C to 1 Si; C to 1 Zr": 2, "C to 1 Si": 2}, "bonds_to_the_slab_Å": {"C–Si": "1.99 to 2.06", "C–Zr": "2.81 to 2.82"}, "to_the_nearest_other_copy_Å": "3.49 to 3.72", "mean_bader_charge_e": -0.61, "work_function_eV": 4.16, "largest_move_of_a_slab_atom_Å": 0.23, "structure_Å": "C 0.72 12.47 1.97; C 0.72 11.16 1.50; C -0.69 10.69 1.44; C -1.47 11.81 1.98; C -0.63 12.85 2.28; C 3.00 6.63 1.80; C 2.12 5.74 2.38; C 0.86 6.40 2.59; C 0.95 7.69 2.12; C 2.29 7.90 1.54; C 9.02 4.98 1.94; C 9.14 3.69 1.46; C 7.79 3.08 1.43; C 6.90 4.10 2.01; C 7.63 5.23 2.28; C 5.38 9.78 2.58; C 4.57 10.82 2.96; C 5.29 12.06 2.80; C 6.55 11.78 2.31; C 6.65 10.34 2.08"}}, {"copies": 5, "per_nm²": 3.3, "each_further_copy_eV": {"rev-vdW-DF2": 6.07, "r²SCAN+rVV10": 6.76, "optB88-vdW": 6.02, "RPBE": 7.54, "range": "1.52 eV, 23% of their mean size (0.74 eV without RPBE)", "signs": "agree"}, "mean_of_all_copies_eV": {"rev-vdW-DF2": 5.47, "r²SCAN+rVV10": 6.18, "optB88-vdW": 5.41, "RPBE": 6.98}, "in_rev-vdW-DF2": {"copies_by_their_bonds": {"C to 1 Si": 2, "C to 1 Si and 1 Zr; H to 1 Zr": 1, "C to 1 Si; C to 1 Zr": 1, "C to 1 Si (×2); C to 1 Si and 1 Zr": 1}, "bonds_to_the_slab_Å": {"C–Si": "1.97 to 2.31", "C–Zr": "2.60 to 2.87", "H–Zr": "2.34"}, "to_the_nearest_other_copy_Å": "3.28 to 3.70", "mean_bader_charge_e": -0.76, "work_function_eV": 4.24, "largest_move_of_a_slab_atom_Å": 0.23, "structure_Å": "C 3.83 5.72 2.75; C 4.26 6.61 1.80; C 5.47 6.07 1.15; C 5.75 4.81 1.89; C 4.74 4.61 2.81; C 11.81 2.41 1.92; C 11.93 1.12 1.45; C 10.58 0.50 1.42; C 9.70 1.53 2.00; C 10.42 2.66 2.25; C 1.93 9.59 1.92; C 0.98 10.55 1.98; C -0.30 10.08 1.39; C -0.03 8.65 0.99; C 1.42 8.36 1.27; C 3.07 12.46 3.88; C 4.29 11.68 3.80; C 4.98 12.05 2.68; C 4.20 13.09 1.96; C 3.01 13.31 2.81; C 9.30 7.86 2.15; C 9.69 6.55 2.71; C 8.66 6.05 3.45; C 7.59 7.03 3.48; C 7.96 8.11 2.73"}}, {"copies": 6, "per_nm²": 3.9, "each_further_copy_eV": {"rev-vdW-DF2": 5.9, "r²SCAN+rVV10": 6.72, "optB88-vdW": 5.66, "RPBE": 7.69, "range": "2.03 eV, 31% of their mean size (1.06 eV without RPBE)", "signs": "agree"}, "mean_of_all_copies_eV": {"rev-vdW-DF2": 5.54, "r²SCAN+rVV10": 6.27, "optB88-vdW": 5.45, "RPBE": 7.1}, "in_rev-vdW-DF2": {"copies_by_their_bonds": {"C to 1 Si": 3, "C to 1 Si and 1 Zr; H to 1 Zr": 2, "C to 1 Si; C to 1 Zr": 1}, "bonds_to_the_slab_Å": {"C–Si": "2.00 to 2.06", "C–Zr": "2.76 to 2.86", "H–Zr": "2.18 to 2.29"}, "to_the_nearest_other_copy_Å": "3.13 to 3.31", "mean_bader_charge_e": -0.61, "work_function_eV": 4.11, "largest_move_of_a_slab_atom_Å": 0.24, "structure_Å": "C 10.92 7.13 2.75; C 12.09 6.97 2.05; C 12.40 5.54 1.98; C 11.35 4.88 2.78; C 10.46 5.84 3.20; C 3.82 1.19 3.41; C 4.79 0.31 2.99; C 5.56 0.95 1.91; C 5.00 2.30 1.80; C 3.94 2.42 2.67; C 10.33 12.06 2.38; C 11.54 12.78 2.15; C 12.47 11.94 1.57; C 11.85 10.62 1.39; C 10.50 10.76 1.95; C 7.85 9.94 3.68; C 7.07 10.77 2.92; C 6.13 9.94 2.13; C 6.42 8.55 2.55; C 7.45 8.57 3.44; C 3.02 8.37 1.17; C 2.41 9.41 2.03; C 2.22 8.91 3.29; C 2.70 7.54 3.33; C 3.19 7.20 2.10; C 7.43 4.53 1.98; C 8.39 3.75 1.16; C 8.81 2.63 2.07; C 8.13 2.76 3.25; C 7.28 3.93 3.19"}}, {"copies": 7, "per_nm²": 4.6, "each_further_copy_eV": {"rev-vdW-DF2": 6.42, "r²SCAN+rVV10": 7.12, "optB88-vdW": 6.4, "RPBE": 8.59, "range": "2.19 eV, 31% of their mean size (0.72 eV without RPBE)", "signs": "agree"}, "mean_of_all_copies_eV": {"rev-vdW-DF2": 5.67, "r²SCAN+rVV10": 6.39, "optB88-vdW": 5.59, "RPBE": 7.31}, "in_rev-vdW-DF2": {"copies_by_their_bonds": {"C to 1 Si": 4, "C to 1 Si and 1 Zr; H to 1 Zr": 2, "C to 1 Si (×2); C to 1 Zr": 1}, "bonds_to_the_slab_Å": {"C–Si": "1.99 to 2.08", "C–Zr": "2.56 to 2.81", "H–Zr": "2.16 to 2.22"}, "to_the_nearest_other_copy_Å": "3.11 to 3.35", "mean_bader_charge_e": -0.7, "work_function_eV": 3.96, "largest_move_of_a_slab_atom_Å": 0.21, "structure_Å": "C 7.29 3.54 3.17; C 7.25 4.26 2.01; C 8.35 3.81 1.12; C 9.05 2.77 1.91; C 8.41 2.61 3.11; C 2.85 8.56 1.15; C 1.98 9.46 1.94; C 1.70 8.87 3.14; C 2.37 7.59 3.21; C 3.07 7.39 2.06; C 10.73 -0.08 1.32; C 11.87 0.52 2.06; C 12.93 -0.31 2.08; C 12.62 -1.58 1.39; C 11.17 -1.48 1.02; C 4.34 11.82 3.71; C 4.94 12.47 2.67; C 3.91 13.23 1.92; C 2.66 13.00 2.68; C 2.93 12.15 3.72; C 3.45 3.54 3.76; C 3.73 3.88 2.48; C 2.50 3.79 1.67; C 1.46 3.38 2.64; C 2.04 3.21 3.86; C 7.75 8.82 3.70; C 7.27 9.94 3.08; C 6.28 9.55 2.06; C 6.23 8.08 2.15; C 7.11 7.66 3.12; C 10.51 7.49 2.36; C 11.72 7.30 1.71; C 12.14 5.92 1.91; C 11.14 5.34 2.79; C 10.15 6.27 3.02"}}, {"copies": 8, "per_nm²": 5.2, "each_further_copy_eV": {"rev-vdW-DF2": 7.35, "r²SCAN+rVV10": 8.06, "optB88-vdW": 7.11, "RPBE": 9.15, "range": "2.04 eV, 26% of their mean size (0.95 eV without RPBE)", "signs": "agree"}, "mean_of_all_copies_eV": {"rev-vdW-DF2": 5.88, "r²SCAN+rVV10": 6.6, "optB88-vdW": 5.78, "RPBE": 7.54}, "in_rev-vdW-DF2": {"copies_by_their_bonds": {"C to 1 Si": 5, "C to 1 Si and 1 Zr; H to 1 Zr": 2, "C to 1 Si; C to 1 Zr; H to 1 Zr": 1}, "bonds_to_the_slab_Å": {"C–Si": "1.96 to 2.04", "C–Zr": "2.66 to 2.78", "H–Zr": "2.17 to 2.21"}, "to_the_nearest_other_copy_Å": "2.96 to 3.21", "mean_bader_charge_e": -0.63, "work_function_eV": 4.04, "largest_move_of_a_slab_atom_Å": 0.28, "structure_Å": "C 0.84 4.58 3.71; C 1.15 5.20 2.53; C -0.07 5.78 1.95; C -1.12 5.48 2.94; C -0.57 4.76 3.96; C 10.83 2.00 2.15; C 10.72 1.38 3.37; C 11.21 0.03 3.26; C 11.62 -0.20 1.98; C 11.38 1.03 1.16; C 6.06 6.70 1.55; C 5.62 7.26 2.73; C 4.85 6.28 3.44; C 4.75 5.14 2.68; C 5.50 5.34 1.43; C 8.49 4.19 1.90; C 8.03 4.31 3.17; C 7.27 3.12 3.51; C 7.26 2.28 2.44; C 8.05 2.89 1.34; C 1.88 9.97 1.76; C 1.55 9.50 3.00; C 2.06 8.16 3.16; C 2.76 7.83 2.04; C 2.69 8.94 1.06; C 10.91 8.48 3.78; C 10.88 8.77 2.45; C 9.55 8.41 1.91; C 8.83 7.85 3.09; C 9.64 7.91 4.17; C 6.48 10.27 4.21; C 7.23 10.51 3.10; C 6.35 10.94 1.99; C 5.00 10.92 2.59; C 5.08 10.51 3.89; C 3.93 0.89 3.26; C 4.07 1.92 2.38; C 2.73 2.43 2.02; C 1.80 1.59 2.81; C 2.52 0.68 3.52"}}, {"copies": 10, "per_nm²": 6.6, "each_further_copy_eV": {"rev-vdW-DF2": 8.93, "r²SCAN+rVV10": 9.63, "optB88-vdW": 8.91, "RPBE": 11.6, "range": "2.69 eV, 28% of their mean size (0.72 eV without RPBE)", "signs": "agree"}, "mean_of_all_copies_eV": {"rev-vdW-DF2": 6.49, "r²SCAN+rVV10": 7.21, "optB88-vdW": 6.4, "RPBE": 8.35}, "in_rev-vdW-DF2": {"copies_by_their_bonds": {"C to 1 Si": 8, "C to 1 Si and 1 Zr; H to 1 Zr": 2}, "bonds_to_the_slab_Å": {"C–Si": "1.91 to 2.06", "C–Zr": "2.65 to 2.70", "H–Zr": "2.15 to 2.18"}, "to_the_nearest_other_copy_Å": "2.73 to 3.00", "mean_bader_charge_e": -0.63, "work_function_eV": 3.99, "largest_move_of_a_slab_atom_Å": 0.35, "structure_Å": "C -1.01 4.75 4.23; C -0.15 5.19 3.28; C -0.90 5.53 2.04; C -2.30 5.16 2.38; C -2.34 4.74 3.68; C 4.91 0.31 4.29; C 5.19 -0.36 3.15; C 5.21 0.58 2.01; C 4.75 1.85 2.61; C 4.64 1.68 3.96; C 11.05 2.24 2.00; C 10.95 1.73 3.26; C 11.28 0.34 3.22; C 11.59 -0.02 1.94; C 11.44 1.17 1.05; C 0.75 11.78 1.84; C 0.46 11.58 3.16; C -0.26 10.34 3.31; C -0.37 9.75 2.09; C 0.31 10.59 1.07; C 5.08 7.03 2.01; C 5.00 6.46 3.24; C 5.47 5.10 3.16; C 5.82 4.84 1.87; C 5.63 6.05 1.04; C 7.90 3.23 2.60; C 7.79 2.35 3.62; C 8.03 1.03 3.13; C 8.25 1.09 1.78; C 8.23 2.52 1.35; C 2.86 9.20 1.88; C 2.40 9.09 3.16; C 1.71 7.83 3.31; C 1.73 7.19 2.12; C 2.50 7.98 1.14; C 9.49 7.40 4.48; C 10.19 7.85 3.41; C 9.26 8.00 2.24; C 7.99 7.51 2.78; C 8.12 7.15 4.09; C 7.81 10.25 4.17; C 7.75 10.56 2.84; C 6.43 10.22 2.28; C 5.74 9.58 3.45; C 6.54 9.67 4.55; C 2.73 4.11 3.99; C 2.78 4.26 2.64; C 1.96 3.20 2.00; C 1.55 2.35 3.15; C 1.95 2.93 4.30"}}], "denser_layers": "The search stopped once further copies bound over 3.5 eV more weakly than a lone one on PET-MAD. Beyond 8 in the cell further copies bind over 3.5 eV more weakly than a lone one in rev-vdW-DF2, so those rows are forced packings. A real layer may saturate well before that.", "lower_structures": ["In rev-vdW-DF2, with 10 in the cell, a start in which two copies came within bonding distance ended 4.05 eV a cell lower, so that layer is at best metastable."], "whether_the_methods_agree_on_further_copies": {"margin_eV": 0.05, "on_each_member's_sign": {"agree": 9, "disagree": 0}, "on_each_pair's_order": {"agree": 33, "disagree": 2, "too_close_to_tell": 1}}, "run_times": ["a search for a fragment's layers with the learned potential PET-MAD (190 atoms): 6,663 s on 16 vCPUs (AMD EPYC).", "anneals by molecular dynamics, and relaxations with a learned potential, and not DFT, 9 runs (100 to 190 atoms): 102 to 138 s each on one shared H100.", "relaxations with a learned potential, and not DFT, 9 runs (100 to 190 atoms): 2 to 3 s each on one shared H100.", "rev-vdW-DF2 relaxation of a slab in our DFT code, 38 runs (90 to 190 atoms): 52 to 1,878 s each on 16 vCPUs (AMD EPYC, Intel Xeon).", "rev-vdW-DF2 single point on a slab in our DFT code, with a search for lower electronic states, 11 runs (90 to 190 atoms): 38 to 2,430 s each on 16 vCPUs (AMD EPYC, Intel Xeon).", "r²SCAN+rVV10 single point on a slab in our DFT code, with a search for lower electronic states, 10 runs (90 to 190 atoms): 129 to 694 s each on 16 vCPUs (AMD EPYC, Intel Xeon).", "optB88-vdW single point on a slab in our DFT code, with a search for lower electronic states, 10 runs (90 to 190 atoms): 31 to 101 s each on 16 vCPUs (AMD EPYC, Intel Xeon).", "RPBE single point on a slab in our DFT code, with a search for lower electronic states, 10 runs (90 to 190 atoms): 25 to 78 s each on 16 vCPUs (AMD EPYC, Intel Xeon)."]}